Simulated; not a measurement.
{"formula": "Sr3Co2O7", "space_group": "I4/mmm", "property": "orbital make-up of the electronic states", "method": {"name": "r²SCAN+U (U = 2.3 eV on Co), with Löwdin's projections of the states", "program": "our DFT code", "known_error": "In our tests on eleven compounds of Cr to Ni, VASP's U, which acts on other orbitals than our DFT code's, gave the d states 1 to 9 points more of the valence edge, in one made the lowest empty state another band's, and moved the d states' centre up by up to 0.4 eV and the anion's p down by up to 0.6 in the five where those were compared, while another choice of orbitals often changes a share by 10 to 60% of itself."}, "notes": ["Our DFT code projects the states on free atoms' orbitals, made orthogonal by Löwdin's method, and our own script averages over energy, so counts and shares are approximate.", "A shell's centre is the mean energy of the middle 80% of its filled states, over all its element's atoms, and its marks are the means around their 10% and 90% points. Its count includes its share of the bonds, so a formally empty shell has one too.", "What a shell has below the lowest energy that is counted, as in the 2s bands of N, O and F, is left out, so its count can be short.", "Energies are from the Fermi level, and states are counted down to −12 eV. A shell may have gaps between its marks, so its centre is a mean and needn't be a level. Weight in a distant band can pull a mark far out, and the centre too.", "The U lowers the filled states of the shell that it acts on and raises the empty ones, so these figures depend on its size.", "Densities of states are of both spins, and are converged to about 5%, except beside narrow peaks and in dips. Those at the Fermi level are averaged over about 0.1 eV, so beside a steep edge they take in its tail.", "The rest of the states lies in shells that aren't named, such as most elements' outer s, or in no orbital, as between the atoms. Most metals' empty p shells aren't projected on, so their neighbours' counts and shares take in part of that weight.", "The empty d shell of Sr is projected on for the shares, and not for the counts.", "The d shell of Sr is wide enough to take in part of the neighbours' states, so its weight at the Fermi level can be too high.", "The remaining notes are on the crystal's structure and ground state.", "r²SCAN+U can choose the wrong magnetic order, or give one to a crystal that really has none."], "caution": "The crystal's structure or ground state is in some doubt; see the notes after the results.", "values": {"filled_shells": {"Co 3d": {"electrons_per_atom": 6.7, "centre_eV": -5.18, "lower_mark_eV": -7.0, "upper_mark_eV": -1.6}, "O 2p": {"electrons_per_atom": 5.1, "centre_eV": -2.4, "lower_mark_eV": -5.3, "upper_mark_eV": -0.8}}, "states_at_the_fermi_level_per_eV_per_atom": 0.077, "mean_states_per_eV_per_atom_in_ranges_from_the_fermi_level": {"−1.5 to 0 eV": 0.75, "−0.3 to 0 eV": 0.21, "0 to 0.3 eV": 0.086, "0 to 1.5 eV": 0.34}, "shares_at_the_fermi_level_percent": {"O 2p": 76, "Co 3d": 19, "Sr 4d": 1, "the rest": 4}, "states_at_the_fermi_level_per_eV_per_atom_of_its_element": {"Sr 4d": 0.003, "Co 3d": 0.087, "O 2p": 0.099}}, "structure": {"cell": {"a": 3.883, "c": 19.667}, "sites": [["Sr", "2a", 0, 0, 0], ["Sr", "4e", 0, 0, 0.18], ["Co", "4e", 0, 0, 0.4031], ["O", "2b", 0, 0, 0.5], ["O", "4e", 0, 0, 0.3081], ["O", "8g", 0, 0.5, 0.0947]], "relaxed_in": "r²SCAN+U (U = 2.3 eV on Co)", "starting_structure": "a calculated one from the Alexandria database"}, "ground_state": {"method": "r²SCAN+U", "program": "our DFT code", "energy_above_hull_meV_per_atom": 45, "magnetic_order": "ferromagnetic", "kind_of_order_is_decided_in_this_method": false}, "notes_on_the_results": {"notes": ["Within 1.5 eV of the Fermi level the density of states, per eV and atom and averaged over about 0.1 eV, is highest (1.15) at −1.15 eV. It stays above half of that from −2.63 to −0.58 eV, which reaches beyond those 1.5 eV. Within 1.5 eV of the Fermi level it is lowest (0.077) at the Fermi level.", "The remaining notes are on the crystal's structure and ground state.", "Another structure of this formula, one built by analogy in space group Ccce, lies 14 meV per atom below the crystal.", "The magnetic order is undecided, since the lowest states are too close to rank with confidence.", "The Co ions lie on a symmetry axis and, by a rough count from the net moment, may have their d level partly filled, and no run started from a Jahn–Teller distortion that alternates from ion to ion. So r²SCAN+U could have missed a gap that needs such a distortion, or an order of the orbitals or charges.", "The electrons with a U may settle in several states, and this is the lowest that a search found in this cell.", "The crystal comes out as a metal with its U, which suits insulators: a U favours moments, and an order of charges or orbitals that would open a gap can be missed."]}, "run_times": {"this_property": ["Our DFT code, r²SCAN+U single point with density of states, 2 runs (12 atoms, 9×9×9 k-mesh, 17×17×17 k-mesh for the density of states, spin-polarised): 54 to 55 s each on 16 vCPUs (AMD EPYC).", "Of these, the runs added for the analysis of the shells (methods run: r²SCAN+U) used 14 vCPU-minutes.", "Of these, the runs added for the analysis of the Fermi level (methods run: r²SCAN+U) used 15 vCPU-minutes.", "A calculation may also rest on runs that weren't added for it."]}}